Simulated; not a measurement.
{"formula": "C4H14N12O2", "space_group": "P2_1/c", "property": "relaxed structure and formation energy", "method": {"name": "r²SCAN+rVV10", "program": "dft", "known_error": "On molecular and organic crystals with hydrogen in our tests, none with a Hubbard U, it put 14 formation energies 0.1 eV per atom below their measured enthalpies, and made volumes 5% too small, on average. Its competing phases and elements may have used any of our builds. Put on one zero, their energies agreed within 0.13 meV per atom in nine of ten, but about one magnetic run in fifty ended in another state."}, "notes": ["The hull is built from a list of measured and predicted phases of these elements, in the same method. Most of those were relaxed by a learned potential and then loosely by DFT, which in a few left the potential's cell as it was.", "The formation energy leaves out zero-point energy, which matters with so much hydrogen, and in our tests those of compounds rich in N–H bonds lay 0.06 to 0.19 eV per atom below their measured enthalpies.", "The cohesive energy is relative to free atoms, and not to free molecules.", "An organic compound can lie far above the hull and still keep, since its bonds change only over high barriers.", "The groups are judged by their atoms' distances, and leave out bonds to metals.", "A label such as C1 counts that element's sites, in the structure's order.", "The formation energy is relative to graphite, H₂ molecules, O₂ molecules and N₂ molecules.", "Our list of phases has no other structure of this formula, so none was compared.", "In a crystal of molecules, the gap in r²SCAN+rVV10 was typically 35 to 45% narrower than by G₀W₀ in our tests."], "values": {"formation_energy_eV_per_atom": -0.149, "energy_above_hull_meV_per_atom": 245, "cohesive_energy_eV_per_atom": 4.11, "band_gap_eV": 2.95, "gap_is_direct": false, "least_direct_gap_eV": 3.05, "density_g_per_cm3": 1.73, "volume_Å3_per_atom": 7.89, "magnetic_order": "none", "covalent_groups_of_non_metals_per_formula_unit": {"C4H10N12": 1, "H2O": 2}, "dimensions_of_bonding": 0, "is_polar": false, "nearest_neighbours_Å": {"H–O": 0.98, "H–N": 1.02, "C–N": 1.31}, "neighbours": {"C1": "3 N (1 at 1.33, 1 at 1.34 and 1 at 1.36 Å)", "C2": "2 N at 1.31 and 1.38 Å and 1 C at 1.44 Å", "H1 and H5": "1 O at 0.98 to 0.99 Å, facing 1 N at 1.82 to 1.91 Å (O–H···N 167 to 168°)", "H2 and H6": "1 N at 1.03 Å, facing 1 O at 1.81 to 1.85 Å (N–H···O 163 to 168°)", "H3 and H7": "1 N at 1.02 Å, facing 1 N at 2.28 to 2.42 Å (N–H···N 134 to 143°)", "H4": "1 N at 1.03 Å, facing 1 N at 2.03 Å (N–H···N 162°)", "O": "2 H at 0.98 and 0.99 Å (107° apart)", "N1 and N5": "1 C at 1.31 to 1.33 Å and 1 N at 1.39 Å (C–N–N 107 to 108°)", "N2": "1 H at 1.03 Å, 1 C at 1.34 Å and 1 N at 1.40 Å (C–N–N 120°)", "N3": "2 C at 1.36 and 1.38 Å and 1 N at 1.39 Å", "N4 and N6": "2 H at 1.02 to 1.03 Å (108 to 112° apart) and 1 N at 1.39 to 1.40 Å"}, "lowest_mixture_of_other_formulas": [{"formula": "C3H6N6", "space_group": "P2_1/c", "share_of_atoms": 0.469, "formation_energy_eV_per_atom": -0.23}, {"formula": "NH4CH2O2N", "space_group": "Ibam", "share_of_atoms": 0.344, "formation_energy_eV_per_atom": -0.731, "structure_is_from": "the Materials Project"}, {"formula": "N2", "space_group": "P4_2/mnm", "share_of_atoms": 0.104, "formation_energy_eV_per_atom": -0.047, "structure_is_from": "the Materials Project"}, {"formula": "NH3", "space_group": "P2_13", "share_of_atoms": 0.083, "formation_energy_eV_per_atom": -0.365, "structure_is_from": "the Materials Project"}], "energy_above_that_mixture_meV_per_atom": 245}, "measured": ["Measured at 173 K: a = 5.037 Å, b = 8.603 Å, c = 12.484 Å and β = 98.92° (Klapötke et al., Journal of Materials Chemistry A, 2014; COD 7235823). The relaxed volume is 5.5% smaller. In the measured cell, the relaxed fractional coordinates put every atom but H within 0.08 Å of its measured place, and every H within 0.21 Å. A measured place of H is often rough, above all where it was found with X-rays, which hardly see H and put it too near the atom that it is bonded to.", "Measured: volume 8.35 Å³/atom (173 K, diffraction)."], "structure": {"cell": {"a": 5.077, "b": 8.228, "c": 12.266, "beta": 99.88}, "sites": [["C", "4e", 0.0285, 0.1871, 0.4199], ["C", "4e", 0.3826, 0.0357, 0.4679], ["H", "4e", 0.1532, 0.5837, 0.3119], ["H", "4e", 0.1823, 0.6517, 0.4991], ["H", "4e", 0.2223, 0.1409, 0.6665], ["H", "4e", 0.3081, 0.6342, 0.7289], ["H", "4e", 0.3939, 0.0272, 0.8667], ["H", "4e", 0.4224, 0.2138, 0.1267], ["H", "4e", 0.4525, 0.7041, 0.1847], ["O", "4e", 0.2947, 0.5734, 0.377], ["N", "4e", 0.0574, 0.097, 0.3327], ["N", "4e", 0.1611, 0.7026, 0.5735], ["N", "4e", 0.2261, 0.1522, 0.5069], ["N", "4e", 0.2414, 0.2276, 0.6093], ["N", "4e", 0.2831, 0.0021, 0.3642], ["N", "4e", 0.3746, 0.6842, 0.662]], "relaxed_in": "r²SCAN+rVV10", "before_relaxation": {"source": "a measured one from the Crystallography Open Database", "space_group": "P2_1/c", "cell": {"a": 5.037, "b": 8.603, "c": 12.484, "beta": 98.92}, "sites": [["C", "4e", 0.0327, 0.183, 0.4211], ["C", "4e", 0.3833, 0.036, 0.4676], ["H", "4e", 0.168, 0.577, 0.3171], ["H", "4e", 0.172, 0.6612, 0.5062], ["H", "4e", 0.229, 0.146, 0.6577], ["H", "4e", 0.288, 0.637, 0.7137], ["H", "4e", 0.377, 0.012, 0.8676], ["H", "4e", 0.396, 0.23, 0.1222], ["H", "4e", 0.445, 0.725, 0.1835], ["O", "4e", 0.2893, 0.5733, 0.3751], ["N", "4e", 0.0628, 0.0988, 0.335], ["N", "4e", 0.1586, 0.7104, 0.5705], ["N", "4e", 0.227, 0.1478, 0.5063], ["N", "4e", 0.2404, 0.221, 0.6076], ["N", "4e", 0.29, 0.0047, 0.3663], ["N", "4e", 0.3617, 0.6808, 0.6594]]}}, "notes_on_the_results": {"notes": ["DFT reaches this structure both by itself and after a learned potential has taken the relaxation's first steps. No distortion of lower symmetry was looked for, except any that an order of spins or orbitals brings, so the crystal may be unstable against one.", "Its volume ends 6% smaller than in the measured structure from which it began. The calculation leaves out thermal and zero-point expansion.", "The strongest bonds, judged by their lengths, form separate C₄H₁₀N₁₂ and H₂O groups, and the shortest contact between those is H–O at 1.81 Å. Between atoms other than H it is O–N at 2.80 Å.", "The relaxed crystal is itself among the listed phases, and the Materials Project or the COD lists a sample in its space group.", "No moments survive from a start with parallel spins.", "The band gap is indirect, from the zone-boundary point k = (0.5, 0, −0.5) to Γ. The least direct gap lies at a point near k = (0.42, 0.07, −0.36). Here k is in the reciprocal axes of the conventional cell."]}, "run_times": {"relaxation_and_ground_state": ["The learned potential PET-MAD, first guess at the structure, which DFT may not use (64 atoms): 37 s on 4 vCPUs (AMD EPYC).", "r²SCAN+rVV10 single point, 2 runs (64 atoms, 20 k-points, spin-polarised): 11 to 12 s each on 16 vCPUs (AMD EPYC).", "r²SCAN+rVV10 relaxation, 4 runs (64 atoms): from 15 s (72 k-points, 2 steps) to 24 s (20 k-points, 13 steps) on 16 vCPUs, summing to 79 s.", "r²SCAN+rVV10 single point with band energies, 3 runs (64 atoms, 24 k-points): from 11 s (bands at 28 k-points) to 22 s (bands at 87 k-points) on 16 vCPUs (AMD EPYC), summing to 45 s.", "Together these used 42 vCPU-minutes."]}}